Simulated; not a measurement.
{"formula": "C20H18Fe3N4O18", "space_group": "P-1", "property": "band gap and magnetic moments under pressure", "method": {"name": "r²SCAN+rVV10, from cells of slightly less and more volume with the shape and atoms relaxed, at 0 K", "program": "dft", "known_error": "In our tests of r²SCAN on nine mostly stiff crystals without moments, the gap's dE/d ln V was on average 1.0 eV from the measured one and its dE/dP 7 meV per GPa, though a soft crystal's error per GPa can be many times that, and those tests say nothing of a magnet's slopes."}, "notes": ["The remaining notes are on the crystal's structure and ground state.", "Without a U, the gap in r²SCAN+rVV10 of a compound with moments on an open d shell can be several times too narrow.", "r²SCAN+rVV10 can choose the wrong magnetic order, or give one to a crystal that really has none."], "values": {"gap_slope_with_pressure_meV_per_GPa": -30.6, "gap_slope_with_log_volume_eV": 1.29, "least_direct_gap_slope_with_log_volume_eV": 1.28, "log_moment_slope_with_log_volume": -0.31, "hydrostatic_bulk_modulus_GPa": 42.2}, "structure": {"cell": {"a": 6.336, "b": 9.374, "c": 10.092, "alpha": 107.42, "beta": 90.23, "gamma": 102.05}, "sites": [["N", "2i", 0.271, 0.5083, 0.7695], ["N", "2i", 0.3314, 0.6629, 0.7953], ["H", "2i", -0.0056, 0.0128, 0.7289], ["H", "2i", 0.1568, 0.2709, 0.362], ["H", "2i", 0.1905, 0.1186, 0.4743], ["H", "2i", 0.2317, 0.0018, 0.7778], ["H", "2i", 0.2375, 0.8532, 0.0818], ["H", "2i", 0.3371, 0.0626, 0.3531], ["H", "2i", 0.3603, 0.8361, 0.4728], ["H", "2i", 0.3597, 0.7253, 0.8977], ["H", "2i", 0.4024, 1.0112, 0.1063], ["Fe", "1a", 0, 0, 0], ["Fe", "2i", 0.2053, 0.304, 0.8364], ["C", "2i", 0.1905, 0.3559, 0.1353], ["C", "2i", 0.2033, 0.3942, 0.3874], ["C", "2i", 0.2236, 0.4594, 0.2808], ["C", "2i", 0.2316, 0.4203, 0.6378], ["C", "2i", 0.2457, 0.4855, 0.5256], ["C", "2i", 0.2821, 0.6204, 0.3116], ["C", "2i", 0.3036, 0.6964, 0.1994], ["C", "2i", 0.3059, 0.6463, 0.5567], ["C", "2i", 0.3206, 0.7124, 0.4486], ["C", "2i", 0.3552, 0.7392, 0.7003], ["O", "2i", 0.1154, 0.2155, 0.117], ["O", "2i", 0.1122, 0.0544, 0.8076], ["O", "2i", 0.1353, 0.7207, 0.1499], ["O", "2i", 0.1805, 0.2753, 0.622], ["O", "2i", 0.1975, 0.0339, 0.3899], ["O", "2i", 0.2448, 0.4149, 0.0396], ["O", "2i", 0.2848, 0.9387, 0.0414], ["O", "2i", 0.4217, 0.8841, 0.7386], ["O", "2i", 0.4879, 0.7449, 0.1646]], "relaxed_in": "r²SCAN+rVV10", "starting_structure": "a measured one from the Crystallography Open Database"}, "ground_state": {"method": "r²SCAN+rVV10", "program": "dft", "energy_above_hull_meV_per_atom": 166, "band_gap_eV": 0.49, "magnetic_order": "antiferromagnetic"}, "notes_on_the_results": {"notes": ["With 2% less and more volume (steps of 0.02 in ln V), and the shape and atoms relaxed, in the same magnetic order, the pressure changes by +0.88 and −0.81 GPa, which is a bulk modulus of 42.2 GPa. Each 1% of volume changes a by 0.46%, b by 0.41% and c by 0.17%, and the angles too.", "The r²SCAN+rVV10 gap changes by −26 meV when squeezed and by +26 meV when stretched, so dE/d ln V is 1.29 eV and dE/dP is −30.6 meV per GPa.", "The gap stays direct, so the least direct gap has nearly the same slope.", "The integral of the spin density's size, which is 0.20 μB per atom, changes by +0.60% when squeezed and by −0.63% when stretched, so d ln m/d ln V is −0.31."]}, "run_times": {"this_property": ["r²SCAN+rVV10 relaxation in a fixed cell, 11 runs (126 atoms, 36 k-points, spin-polarised): from 3.3 min to 5.8 min (both of those: 8 steps) on 16 vCPUs (AMD EPYC), summing to 50 min.", "r²SCAN+rVV10 single point with band energies, 3 runs (126 atoms, 36 k-points, spin-polarised): from 2.4 min (bands at 29 k-points) to 3.0 min (bands at 35 k-points) on 16 vCPUs (AMD EPYC), summing to 8.1 min.", "Together these used 15 vCPU-hours."]}}